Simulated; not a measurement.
{"material": "amorphous SiO₂/largely crystalline HfO₂ with an oxide layer of 75% La and 25% Sn", "family": "dipole layers between amorphous silica and largely crystalline hafnia", "design": {"dopant": "Sn", "codopant": "La", "share": 75}, "added_cations_1e14_per_cm2": {"La": 5.44, "Sn": 1.81}, "method": "Learned potentials made this structure. NEP89 quenched the two films, and PET-MAD relaxed them, and then, with every mass set to 25 u, melted the middle of the stack at 5000 K, held it at 3200 K for 4.5 ps, cooled it to 1400 K in 9 ps and then to 100 K, and relaxed it. r²SCAN at 500 eV (PAW, Γ point, dipole correction) then relaxed it for up to 12 steps, towards 0.12 eV/Å. Atoms tagged 0 stayed where the potentials put them, and those tagged 2 moved as one body. The undoped stacks' and crystalline oxides' values were calculated beforehand in the DFT code, with the same PAW files. A threshold shift is the vacuum step of a blank, which is the same stack with a layer of HfO₂, less this stack's.", "check_against_measurements": "This method missed its check: for six elements, differences between mean shifts were 0.32 V off, where 0.25 was allowed and predicting no change gives 0.44. That supports a large change's direction, and not its size. The other quantities are unchecked. No measured shift was compared for Sn.", "limits": "There is no silicon channel, gate metal or fixed charge, and the layer was put at the interface by hand. The potentials have no explicit long-range electrostatics. PET-MAD's energies favour large dipoles more than r²SCAN's do, so it probably exaggerates differences between layers. The slab's free faces can set its gap. The melt's height is fixed by an assumed volume for each oxide, which the added thickness mostly repeats.", "note": "This is one small glass. Its step scatters from glass to glass by 0.6 to 1.2 V, depending on the layer, so only the mean of many is a prediction. A state's shares are as the DFT code divides it among the atoms, and another division would give other shares.", "zero_of_the_shifts": "The blank only adds HfO₂ to HfO₂, which should shift nothing, yet its vacuum step lies 0.26 ± 0.05 V from that of the stack with no layer, for an unknown cause. So the zero of these shifts is unsure by about that much, and those from the blank were mostly more negative than the measured ones.", "threshold_shift_of_all_cells_V": {"mean": -0.511, "standard_error": 0.065, "cells": 123, "mean_from_the_stack_with_no_layer": -0.237}, "r2SCAN": {"vacuum_step_hafnia_less_silica_eV": -1.736, "slab_gap_eV": 3.354, "highest_filled_state_shares": {"O": 0.92, "Si": 0.03, "Hf": 0.0, "La": 0.05, "Sn": 0.0}, "lowest_empty_state_shares": {"O": 0.57, "Si": 0.02, "Hf": 0.09, "La": 0.05, "Sn": 0.28}, "threshold_shift_V": -0.121, "largest_force_left_eV_per_angstrom": 0.553, "dopants": {"La": {"effective_coordination_number": 4.77, "oxygen_bond_angstrom": 2.383, "share_of_its_oxygens_on_Si": 0.6, "share_of_its_oxygens_on_Hf": 0.4}, "Sn": {"effective_coordination_number": 5.55, "oxygen_bond_angstrom": 2.057, "share_of_its_oxygens_on_Si": 0.5, "share_of_its_oxygens_on_Hf": 0.58}}, "Si_O_Si_bridges": 41, "oxygens_on_one_Si": 14, "O_O_bonds": 0}, "structure_from_the_learned_potentials": {"cell_angstrom": [10.5, 10.5, 29.0], "elements": "O O Si O Si O O O O O Si Si O O O O O O O Si O O Si O O O O O Si O O O O Si O Si O Si O O Si O O O Si O O O Si O Si Si Si Si Si O O O O O O O O O Si Si Si Si O Si O Si Hf O O O Hf Hf O O O O O O Hf Hf O O O O O O O O O O O O O O O Hf Hf O O Hf Hf O O Hf Hf O O O Hf O O Hf Hf Hf O Hf O O O O O Hf O O Hf Hf O Hf O O O O Hf Hf O O Hf Hf O La O O O O O O La O La O Sn Sn La La O O O O La", "tags": "000100110111100000111011001101010000010101100100101111111100111110000000112212212121222121111221222222112111122221221122112121122211211112121112111111111111111111111", "positions_angstrom": [[3.497, 2.172, 6.212], [4.709, 10.22, 8.539], [0.591, 2.062, 8.574], [7.346, 2.539, 9.187], [2.102, 1.363, 6.222], [1.678, 7.81, 5.114], [1.368, 10.255, 11.491], [3.68, 3.627, 12.142], [9.574, 1.588, 8.23], [8.618, 0.594, 10.463], [6.944, 4.006, 9.682], [8.643, 5.721, 11.48], [5.769, 4.167, 10.801], [1.025, 2.388, 5.556], [9.637, 4.157, 6.305], [4.038, 8.484, 5.766], [7.383, 0.137, 8.181], [5.687, 0.768, 6.372], [5.208, 7.907, 10.426], [4.55, 4.904, 11.596], [9.69, 6.577, 10.544], [10.448, 8.305, 8.847], [4.661, 1.021, 9.565], [8.256, 4.545, 10.429], [1.365, 6.654, 7.494], [8.922, 6.267, 7.925], [7.834, 8.107, 9.613], [2.413, 7.855, 9.748], [2.509, 8.99, 5.872], [0.9, 9.327, 14.698], [2.26, 10.498, 5.347], [3.271, 1.206, 10.319], [4.19, 7.248, 8.142], [8.236, 1.189, 9.049], [9.948, 6.637, 5.579], [6.011, 10.142, 7.513], [7.526, 5.428, 5.885], [3.912, 7.194, 9.722], [5.747, 3.474, 6.286], [2.8, 7.348, 18.151], [4.978, 2.168, 6.826], [9.185, 5.146, 12.848], [0.863, 2.039, 10.178], [4.911, 2.234, 8.469], [9.001, 5.64, 6.433], [6.859, 9.253, 11.887], [5.216, 6.1, 6.246], [1.629, 1.094, 7.77], [1.895, 1.205, 11.142], [0.963, 3.523, 7.934], [6.77, 7.963, 10.874], [9.201, 7.284, 9.17], [6.003, 0.135, 12.249], [2.679, 3.221, 13.332], [10.321, 8.051, 14.506], [3.763, 5.748, 10.427], [4.676, 5.833, 12.912], [1.962, 1.906, 12.67], [6.573, 4.87, 8.339], [2.074, 9.091, 7.424], [7.072, 0.88, 13.318], [5.729, 0.866, 10.807], [9.569, 0.911, 14.087], [4.692, 10.415, 13.127], [8.072, 1.439, 14.478], [6.244, 4.941, 6.732], [4.938, 7.596, 6.774], [1.471, 7.997, 8.42], [6.199, 8.6, 7.046], [1.042, 6.544, 5.895], [1.518, 5.007, 5.612], [0.704, 3.779, 6.331], [9.834, 8.777, 19.671], [1.17, 2.458, 19.888], [6.323, 6.385, 22.071], [9.823, 3.862, 21.881], [6.324, 3.601, 19.788], [8.073, 5.27, 22.363], [8.068, 9.149, 23.817], [8.127, 10.252, 20.147], [6.323, 3.861, 21.879], [8.01, 4.981, 20.171], [2.822, 6.384, 22.072], [0.98, 10.222, 20.122], [4.572, 5.271, 22.363], [1.071, 0.022, 22.349], [8.076, 6.71, 23.883], [2.978, 4.853, 18.348], [9.822, 1.142, 22.063], [0.639, 6.756, 14.966], [8.036, 7.708, 19.809], [4.227, 5.124, 16.078], [6.408, 2.295, 18.035], [4.57, 9.15, 23.821], [4.572, 6.709, 23.886], [1.09, 4.979, 20.183], [6.32, 9.113, 21.867], [4.571, 3.896, 23.832], [9.823, 6.388, 22.061], [4.57, 1.454, 23.878], [9.823, 9.116, 21.865], [6.323, 7.86, 23.454], [4.536, 6.271, 18.561], [6.405, 10.172, 18.227], [2.822, 9.111, 21.867], [8.142, 6.159, 18.338], [9.807, 3.54, 19.791], [2.914, 2.316, 17.876], [9.797, 10.135, 18.029], [1.071, 5.27, 22.362], [9.823, 7.858, 23.448], [1.073, 3.896, 23.834], [1.072, 1.454, 23.88], [4.6, 5.001, 20.252], [2.822, 7.859, 23.454], [2.821, 1.137, 22.062], [1.123, 4.761, 16.673], [4.609, 0.905, 18.353], [9.822, 2.604, 23.461], [6.322, 2.603, 23.459], [4.587, 2.42, 19.864], [1.091, 1.007, 18.444], [8.071, 3.896, 23.835], [1.058, 1.005, 16.384], [2.82, 3.86, 21.878], [4.568, 7.689, 19.998], [2.819, 10.267, 18.318], [4.57, 0.021, 22.347], [1.067, 6.709, 23.883], [6.322, 1.137, 22.065], [8.061, 1.046, 18.531], [2.895, 3.543, 19.839], [8.072, 1.454, 23.882], [2.78, 8.806, 19.727], [4.757, 0.489, 16.373], [8.018, 2.43, 20.034], [1.063, 7.685, 19.954], [1.071, 9.149, 23.82], [1.041, 6.106, 18.463], [8.072, 0.024, 22.348], [6.163, 7.524, 17.953], [9.773, 2.129, 18.256], [6.316, 8.813, 19.75], [2.822, 2.603, 23.457], [9.887, 7.337, 18.126], [6.187, 9.137, 16.013], [4.209, 8.428, 15.233], [9.749, 4.882, 18.358], [3.354, 2.642, 14.785], [7.285, 6.654, 11.668], [7.963, 3.009, 14.743], [4.634, 10.222, 20.135], [3.144, 6.592, 14.446], [7.979, 5.547, 16.36], [9.702, 9.973, 11.982], [9.091, 8.63, 15.507], [2.767, 3.765, 16.437], [10.002, 10.395, 15.878], [3.078, 0.083, 14.759], [6.373, 4.016, 16.091], [1.796, 4.425, 13.921], [9.739, 7.975, 13.038], [6.222, 4.958, 18.27], [7.978, 0.688, 16.022], [9.932, 4.712, 14.864]]}, "structure_after_r2SCAN": {"cell_angstrom": [10.5, 10.5, 29.0], "elements": "O O Si O Si O O O O O Si Si O O O O O O O Si O O Si O O O O O Si O O O O Si O Si O Si O O Si O O O Si O O O Si O Si Si Si Si Si O O O O O O O O O Si Si Si Si O Si O Si Hf O O O Hf Hf O O O O O O Hf Hf O O O O O O O O O O O O O O O Hf Hf O O Hf Hf O O Hf Hf O O O Hf O O Hf Hf Hf O Hf O O O O O Hf O O Hf Hf O Hf O O O O Hf Hf O O Hf Hf O La O O O O O O La O La O Sn Sn La La O O O O La", "tags": "000100110111100000111011001101010000010101100100101111111100111110000000112212212121222121111221222222112111122221221122112121122211211112121112111111111111111111111", "positions_angstrom": [[3.497, 2.172, 6.212], [4.709, 10.22, 8.539], [0.591, 2.062, 8.574], [7.346, 2.53, 9.088], [2.102, 1.363, 6.222], [1.678, 7.81, 5.114], [1.418, 10.074, 11.308], [3.471, 3.593, 11.746], [9.574, 1.588, 8.23], [8.574, 0.656, 10.496], [6.97, 3.97, 9.635], [8.597, 5.694, 11.451], [5.779, 4.031, 10.744], [1.025, 2.388, 5.556], [9.637, 4.157, 6.305], [4.038, 8.484, 5.766], [7.383, 0.137, 8.181], [5.687, 0.768, 6.372], [5.219, 8.018, 10.355], [4.567, 4.778, 11.496], [9.704, 6.493, 10.5], [10.448, 8.305, 8.847], [4.651, 1.02, 9.523], [8.273, 4.513, 10.369], [1.365, 6.654, 7.494], [8.922, 6.267, 7.925], [7.91, 8.136, 9.635], [2.405, 7.837, 9.754], [2.509, 8.99, 5.872], [0.57, 8.995, 14.145], [2.26, 10.498, 5.347], [3.251, 1.167, 10.231], [4.19, 7.248, 8.142], [8.236, 1.189, 9.049], [9.948, 6.637, 5.579], [6.011, 10.142, 7.513], [7.526, 5.428, 5.885], [3.933, 7.254, 9.715], [5.747, 3.474, 6.286], [2.678, 7.076, 17.492], [4.978, 2.168, 6.826], [8.952, 4.986, 12.817], [0.837, 1.975, 10.174], [4.911, 2.234, 8.469], [9.001, 5.64, 6.433], [6.888, 9.216, 11.836], [5.216, 6.1, 6.246], [1.629, 1.094, 7.77], [1.883, 1.057, 11.029], [0.963, 3.523, 7.934], [6.767, 7.941, 10.817], [9.223, 7.246, 9.156], [5.864, 0.006, 12.092], [2.738, 3.053, 13.058], [9.893, 7.762, 14.113], [3.863, 5.848, 10.497], [4.792, 5.398, 12.973], [2.019, 1.677, 12.571], [6.573, 4.87, 8.339], [2.074, 9.091, 7.424], [6.635, 0.806, 13.307], [5.737, 0.873, 10.725], [9.282, 0.71, 13.612], [4.481, 10.07, 12.714], [7.88, 1.325, 14.193], [6.244, 4.941, 6.732], [4.938, 7.596, 6.774], [1.471, 7.997, 8.42], [6.199, 8.6, 7.046], [1.042, 6.544, 5.895], [1.518, 5.007, 5.612], [0.704, 3.779, 6.331], [9.748, 8.529, 19.051], [1.069, 2.203, 19.237], [6.238, 6.116, 21.404], [9.738, 3.593, 21.214], [6.234, 3.354, 19.083], [7.988, 5.0, 21.696], [7.984, 8.88, 23.15], [8.05, 9.985, 19.504], [6.238, 3.591, 21.212], [7.942, 4.737, 19.486], [2.738, 6.115, 21.406], [0.912, 9.984, 19.498], [4.487, 5.001, 21.696], [0.986, -0.247, 21.682], [7.991, 6.441, 23.216], [2.931, 4.554, 17.822], [9.737, 0.872, 21.396], [0.26, 6.51, 14.578], [7.939, 7.451, 19.162], [4.11, 5.187, 15.717], [6.256, 1.911, 17.558], [4.485, 8.88, 23.154], [4.488, 6.44, 23.219], [0.917, 4.724, 19.527], [6.235, 8.844, 21.2], [4.486, 3.627, 23.165], [9.738, 6.118, 21.394], [4.485, 1.185, 23.211], [9.738, 8.847, 21.198], [6.238, 7.59, 22.786], [4.484, 5.961, 17.86], [6.32, 9.853, 17.587], [2.738, 8.841, 21.2], [7.999, 5.94, 17.677], [9.695, 3.319, 19.087], [2.834, 2.05, 17.234], [9.81, 9.865, 17.426], [0.986, 5.001, 21.695], [9.738, 7.588, 22.781], [0.988, 3.627, 23.167], [0.987, 1.184, 23.213], [4.595, 4.749, 19.59], [2.738, 7.59, 22.787], [2.736, 0.868, 21.394], [1.235, 4.76, 16.139], [4.568, 0.651, 17.742], [9.737, 2.334, 22.794], [6.237, 2.333, 22.792], [4.476, 2.147, 19.285], [1.012, 0.748, 17.823], [7.986, 3.626, 23.168], [0.935, 0.805, 15.731], [2.736, 3.591, 21.211], [4.474, 7.424, 19.292], [2.706, 9.994, 17.632], [4.486, -0.248, 21.68], [0.982, 6.44, 23.216], [6.237, 0.868, 21.398], [7.946, 0.804, 17.914], [2.813, 3.22, 19.237], [7.987, 1.185, 23.214], [2.71, 8.547, 19.054], [4.679, 0.199, 15.776], [7.954, 2.21, 19.4], [0.994, 7.458, 19.361], [0.986, 8.879, 23.153], [0.942, 5.92, 17.884], [7.987, -0.246, 21.681], [6.102, 7.238, 17.286], [9.685, 1.871, 17.604], [6.216, 8.519, 19.096], [2.737, 2.334, 22.79], [9.803, 7.083, 17.546], [6.072, 8.916, 15.371], [3.928, 8.188, 14.789], [9.596, 4.58, 17.534], [3.683, 2.596, 14.365], [7.158, 6.547, 11.511], [7.799, 2.89, 14.429], [4.53, 9.952, 19.482], [2.693, 6.49, 14.246], [7.903, 5.666, 15.633], [9.739, 9.661, 11.565], [8.772, 8.472, 15.115], [2.806, 3.616, 15.93], [9.851, 10.184, 15.345], [2.892, -0.164, 14.36], [6.213, 4.526, 14.772], [1.768, 4.108, 13.781], [9.248, 7.714, 12.672], [6.171, 4.651, 17.494], [7.912, 0.537, 15.679], [9.814, 4.344, 14.785]]}, "run_times": ["melt and quench of 2 cells with the learned potential PET-MAD, 64 runs (165 atoms): 2,073 to 5,273 s each on 4 vCPUs (AMD EPYC, Intel Xeon).", "r²SCAN relaxation, 128 runs (165 atoms): 131 to 2,076 s each on 16 vCPUs (AMD EPYC, Intel Xeon).", "HSE06 single point, 4 runs (165 atoms): 405 to 463 s each on 16 vCPUs (AMD EPYC)."]}